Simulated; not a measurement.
{"fragment": "CHCHCCHCHC", "formula": "C6H4", "face": "Rh(100)", "about": "Part of a network of reactions for the thermal atomic layer deposition of Rh on itself. The slab was cut from the crystal at rev-vdW-DF2's lattice (a = 3.811 Å), and is 7.6 Å thick, with its lowest 60% of atoms held. In rev-vdW-DF2 its surface energy is 14% above that of the lowest face that was tried, (111). In rev-vdW-DF2's tests of this slab with Cl, CO and an adatom, a finer k-mesh than the energies' moved an energy of adsorption by up to 0.01 eV (0.6%), a wider cell (where the site was the same) by 0.007 eV (0.4%), and more held layers by 0.02 eV (1.1%), where the percentages are of those energies' mean size.", "method": "Plane-wave PAW DFT. rev-vdW-DF2 made the structures and vibrations, from starts that learned potentials proposed, and r²SCAN+rVV10, optB88-vdW and RPBE are single points on those structures. optB88-vdW is close kin to rev-vdW-DF2, so their agreement shows little, and RPBE has no dispersion, so it binds large fragments too weakly. A star marks what is adsorbed. Each fragment is alone in its cell on a clean face, where a film that grows is crowded and rough. Energies are electronic, with no zero-point energy unless they say so. The slab is Rh80, with its lowest 48 atoms held, in a cell of 1.16 nm² by 25 Å, with a dipole correction. Its k-mesh is 2×2 shifted for structures and 3×3 for energies, which are extrapolated from a Gaussian smearing of 0.2 eV. Each energy had a search for lower electronic states. rev-vdW-DF2's also tested for a magnet, and the other methods have spin only where it found one. Free molecules and solids were relaxed in rev-vdW-DF2 too, in cells and meshes of their own, and each method has one cutoff for them and the slab. Atoms count as bonded within 1.22 times the sum of their covalent radii plus 0.1 Å, and hollows of different stacking aren't told apart. Wavenumbers are with the slab held still, so by the reduced mass the stretch of a bond to one of its atoms is too low, by up to about half where that atom is much the lighter.", "search": "The learned potential PET-MAD relaxed 112 starts, which were made by docking it at random sites. It then tried 96 changes to the lowest. Another learned potential relaxed 144 more starts. DFT relaxed 5 of the proposed structures.", "known_errors": ["Against 9 binding energies of H, O and small molecules on Ru, Rh and Ir, derived from measurements, the mean absolute error was 0.33 eV (29% of the mean size) in rev-vdW-DF2, 0.49 (43%) in r²SCAN+rVV10, 0.33 (29%) in optB88-vdW and 0.29 (25%) in RPBE. In rev-vdW-DF2, all of them were too strong. RPBE's error is mostly that of NH₃ and two alkanes, which it binds too weakly or not at all. In rev-vdW-DF2, 7 differences between them of over 0.2 eV (0.61 on average) were 25% off, and 100% had the right sign. So rev-vdW-DF2 missed our pass mark (0.2 eV and 25%, with differences under 50% off and 85% right in sign). Trends between faces are barely tested. No measured case had a halogen, a precursor or a large ligand, or was on Mo or a compound.", "A random 75 early fragments were searched again, about three times as hard and from another seed. In rev-vdW-DF2 that found a state over 0.1 eV lower (3% of a mean formation energy) in 6 of them, by at most 0.8 eV. The larger ones among them had had about 50 to 65 starts on PET-MAD, where later ones have 112."], "first_starts_that_became_something_else_on_PET-MAD": {"cyclo[CCH(CH)CCHCH]*": 7, "CCHCHCCHC* + H*": 7, "cyclo[CCHCHCCHCH]*": 5, "CHCHCCCHC* + H*": 2, "others": 8}, "formation_energy_eV": {"reaction": "6 CH4(g) → CHCHCCHCHC* + 10 H2(g)", "rev-vdW-DF2": 5.09, "r²SCAN+rVV10": 5.6, "optB88-vdW": 5.28, "RPBE": 7.33, "range": "2.24 eV, 38% of their mean size (0.51 eV without RPBE)", "signs": "agree"}, "in_rev-vdW-DF2": {"bonded": "C to 4 Rh; C to 1 Rh (×3); C to 2 Rh (×2)", "bonds_to_the_slab_Å": {"C1–Rh(s)": [2.08, 2.09, 2.15, 2.15], "C2–Rh(s)": [2.15], "C4–Rh(s)": [2.35], "C6–Rh(s)": [1.97, 2.1], "C7–Rh(s)": [2.3], "C9–Rh(s)": [2.06, 2.06]}, "own_bonds_Å": {"C1–C2": 1.45, "C2–C4": 1.43, "C4–C6": 1.46, "C6–C7": 1.43, "C7–C9": 1.45}, "bader_charge_e": -0.74, "bader_charges_e": {"C1": -0.4, "C2": -0.05, "C4": -0.06, "C6": -0.18, "C7": -0.06, "C9": -0.22}, "work_function_eV": {"clean": 5.37, "with_it": 4.69}, "d_band_centre_of_the_bonded_atoms_when_clean_eV": -1.69, "largest_move_of_a_slab_atom_Å": 0.22, "wavenumbers_cm-1": "161 218 240 294 323 333 396 440 458 501 513 533 674 690 780 845 863 953 1020 1065 1105 1143 1172 1294 1302 1365 2939 2976 3026 3057", "poses_and_their_eV_above_it_on_the_structures_mesh": [["C to 4 Rh; C to 1 Rh (×3); C to 2 Rh (×2)", 0.0], ["C to 4 Rh; C to 1 Rh (×3); C to 2 Rh (×2)", 0.22], ["C to 3 Rh; C to 1 Rh (×3); C to 2 Rh (×2)", 0.36]], "structure_Å": "C1 0.00 0.00 1.00; C2 -0.77 0.58 2.09; H3 -0.35 1.29 2.80; C4 -2.15 0.22 2.12; H5 -2.83 0.70 2.84; C6 -2.50 -1.06 1.51; C7 -3.15 -2.22 2.03; H8 -3.74 -2.13 2.96; C9 -2.81 -3.57 1.59; H10 -2.91 -4.35 2.36; Rh(s) -1.45 1.37 0.20; Rh(s) -1.30 -1.36 -0.03; Rh(s) 1.30 1.32 0.05; Rh(s) 1.31 -1.35 0.07; Rh(s) -4.09 -1.32 0.14; Rh(s) -4.09 -4.04 0.05; Rh(s) -1.44 -4.01 0.11"}, "run_times": ["a search for a fragment's poses with the learned potential PET-MAD (90 atoms): 1,191 s on 16 vCPUs (Intel Xeon).", "relaxations with a learned potential, and not DFT (90 atoms): 18 s on one shared H100.", "rev-vdW-DF2 relaxation of a slab, 6 runs (80 to 90 atoms): 67 to 322 s each on 16 vCPUs (AMD EPYC, Intel Xeon).", "rev-vdW-DF2 single point on a slab, with a search for lower electronic states, 3 runs (80 to 90 atoms): 36 to 906 s each on 16 vCPUs (AMD EPYC, Intel Xeon).", "r²SCAN+rVV10 single point on a slab, with a search for lower electronic states, 2 runs (80 to 90 atoms): 157 to 249 s each on 16 vCPUs (AMD EPYC).", "optB88-vdW single point on a slab, with a search for lower electronic states, 2 runs (80 to 90 atoms): 84 to 129 s each on 16 vCPUs (Intel Xeon).", "RPBE single point on a slab, with a search for lower electronic states, 2 runs (80 to 90 atoms): 153 to 185 s each on 16 vCPUs (Intel Xeon).", "rev-vdW-DF2 force constants of an adsorbate by finite differences in the DFT code, 2 runs (90 atoms): 927 to 1,081 s each on 16 vCPUs (AMD EPYC, Intel Xeon)."]}